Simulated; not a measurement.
{"formula": "Cs2TeO3", "space_group": "P321", "property": "piezoelectric response", "method": {"name": "r²SCAN+rVV10, from the Berry phases and stresses of strained cells, the Born charges and the vibrations at Γ, at 0 K, with the response to a field in r²SCAN", "program": "dft", "known_error": "In our tests of r²SCAN on three crystals like wurtzite, d₃₃ was 2 to 20% from the measured one, and a soft crystal's coefficients, or those whose electrons' and atoms' parts largely cancel, can be much further off."}, "notes": ["The coefficients are the independent ones of one domain, in Voigt's notation, with x along a and y in the plane of a and b. e is for a held strain, and d for a free crystal. Both change sign in the inverted crystal.", "The values leave out spin–orbit coupling.", "The remaining notes are on the crystal's structure and ground state.", "The gap in r²SCAN+rVV10 is typically 20 to 30% too narrow, by our tests."], "structure": {"cell": {"a": 6.721, "c": 7.867}, "sites": [["Cs", "1a", 0, 0, 0], ["Cs", "1b", 0, 0, 0.5], ["Cs", "2d", "1/3", "2/3", 0.1342], ["Te", "2d", "1/3", "2/3", 0.6573], ["O", "6g", 0.14, 0.3898, 0.7653]], "relaxed_in": "r²SCAN+rVV10", "starting_structure": "a calculated one from the Materials Project"}, "values": {"largest_longitudinal_e_C_per_m2": 0.29, "largest_longitudinal_d_pC_per_N": 19.5, "largest_shear_d_pC_per_N": null, "size_of_hydrostatic_d_pC_per_N": 0.0, "largest_longitudinal_g_mV_m_per_N": 225, "largest_thickness_coupling_k2_percent": 2.8, "largest_shear_thickness_coupling_k2_percent": 13.1, "largest_clamped_film_e31f_C_per_m2": 0.47, "largest_harvesting_figure_GPa": 2.9, "e_C_per_m2": {"e11": 0.29, "e14": 0.06}, "d_pC_per_N": null, "elastic_constants_GPa": {"C11": 39.9, "C12": 22.0, "C13": 13.9, "C33": 37.3, "C44": 6.3, "C14": -2.4}}, "ground_state": {"method": "r²SCAN+rVV10", "program": "dft", "energy_above_hull_meV_per_atom": 0, "magnetic_order": "none"}, "notes_on_the_results": {"notes": ["Strain coefficients, for a free crystal, as calculated but too unsure to count: d₁₁ = 19.5 and d₁₄ = 23.6 pC/N.", "The longitudinal e is largest in size along a, at +0.29 C/m². Of that, −0.17 comes from the electrons with the atoms held, and +0.46 from the atoms' shifts.", "A plate's most nearly longitudinal thickness vibration has a coupling k² of up to 2.8%, with the plate's normal along a. Along it, the static permittivity with the cell held is 8.4, and the stiffness against stretching is 40 GPa. A shear thickness vibration's k² is up to 13.1%, with the normal along (x, y, z) = (0.00, 0.95, 0.31). Its motion is along (x, y, z) = (1.00, 0.00, 0.00), with an e of 0.28 C/m² in size and a stiffness at zero field of 7.3 GPa. The static permittivity along that normal is 8.1.", "In a film that its substrate holds in the plane, the transverse coefficient e₃₁,f, which is the charge on its faces for a stretch in the plane, is up to 0.47 C/m² in size, with the film's normal along a. With that normal, e₃₁,f is −0.47 C/m² for a stretch along (x, y, z) = (0.00, 0.98, −0.20), against −0.09 for one across that. Of the −0.47, +0.26 comes from the electrons with the atoms held, and −0.73 from the atoms' shifts. The harvesting figure e₃₁,f²/ε is up to 2.9 GPa, with the normal along a, where the film's relative permittivity is 8.6.", "The strain coefficients d are too unsure to count one by one, since together they would change by more than a quarter with C₁₁, C₂₂, … C₆₆ each 1 GPa stiffer and the vibrations stiffer by their likely error. Most of that change comes from the vibrations, the lowest of which is at 48 cm⁻¹. So stiffened, the largest shear coefficient would be 31.4 pC/N. The largest longitudinal d is less sensitive, and is 19.5 pC/N in size, with the field along a. A plate's largest voltage coefficient g is less sensitive, and is 225 mV m/N in size, with the field along a. The crystal isn't polar, so an equal pressure on all sides gives no polarisation.", "Those oversensitive figures came out as follows: the largest shear coefficient 42.3 pC/N."]}, "run_times": {"this_property": ["r²SCAN+rVV10 finite-difference Γ-point phonons with their ground state (12 atoms, 36 k-points): 54 s on 16 vCPUs (Intel Xeon).", "r²SCAN DFPT permittivity and Born charges with their ground state (12 atoms, 36 k-points, further k-points of its own for the field's response): 11 s on 16 vCPUs (AMD EPYC).", "r²SCAN+rVV10 single point with Berry-phase polarisation, 5 runs (12 atoms, 4×4×4 k-mesh): 14 to 20 s each on 4 vCPUs (AMD EPYC), summing to 91 s.", "Together these used 23 vCPU-minutes."]}}